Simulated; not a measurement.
{"formula": "InSiTe3", "space_group": "P-31m", "property": "point defect", "of": {"defect": "Si vacancy"}, "method": {"name": "HSE06 supercell at one k-point, with the atoms held where r²SCAN+rVV10 left them after a search in PBEsol, and corrected for its size", "program": "VASP 6.6.1, with our DFT code for the band gap and the permittivities, and pydefect 0.10.1 for the correction", "known_error": "This sort of defect wasn't checked systematically, but donors' levels deeper than 0.1 eV were 0.3 eV from measured ones on average, and anion vacancies' 0.5 eV."}, "notes": ["Charges from +2 to −2 were calculated, in a supercell of 50 atoms whose images lie 10.1 Å apart. There, at one mean-value k-point, away from Γ, VASP relaxed 18 defect structures with PBEsol, and then, with r²SCAN+rVV10, the best at each charge that the defect held. A relaxation stops, often at its first step in the second functional, once it is predicted to gain under 4 meV more in the first or 8 meV in the second, and that gain is counted. One that runs out of steps may have up to 50 meV left. The size correction (after Kumagai and Oba) uses a static permittivity of 9 to 21 by axis.", "The remaining notes are on the crystal's structure and ground state.", "Without spin–orbit coupling, a narrow gap in r²SCAN+rVV10 of a compound of Sb, Te, Hg or Tl can be too wide as well as too narrow.", "With spin–orbit coupling a gap in r²SCAN+rVV10 is usually too narrow, so it needn't be nearer the real one than the gap without."], "caution": "Some of these results are doubtful; see the notes after them.", "structure": {"cell": {"a": 7.076, "c": 7.212}, "sites": [["In", "2c", "1/3", "2/3", 0], ["Si", "2e", 0, 0, 0.1602], ["Te", "6k", 0.3389, 0, 0.2627]], "relaxed_in": "r²SCAN+rVV10", "starting_structure": "a calculated one from the Materials Project"}, "values": {"host_band_gap_eV": 0.95, "stable_charges": [2, 1, -2], "further_charges_may_be_stable": true, "transition_levels": [{"charges": "+2/+1", "above_valence_band_eV": 0.74, "below_conduction_band_eV": 0.21}, {"charges": "+1/-2", "above_valence_band_eV": 0.76, "below_conduction_band_eV": 0.19}]}, "ground_state": {"method": "r²SCAN+rVV10", "program": "our DFT code", "energy_above_hull_meV_per_atom": 0, "magnetic_order": "none"}, "notes_on_the_results": {"notes": ["VASP then ran HSE06 on five of the defect's structures and on the perfect cell, with the atoms held. Those are the states that were stable in r²SCAN or might become so, and the hybrid hasn't tested any other charge. The valence-band top is the perfect cell's highest level, moved by r²SCAN's step from its k-point to the true top, and the gap of 1.0 eV is HSE06's by our DFT code. These values leave out spin–orbit coupling, which narrows the ground state's gap by 0.10 eV.", "As the Fermi level rises through the gap, the defect's charge goes from +2 to +1, then −2. (+2/+1) lies 0.74 eV above the valence-band top and 0.21 eV below the conduction-band bottom. (+1/−2) lies 0.76 eV above the valence-band top and 0.19 eV below the conduction-band bottom. It takes more than one electron at once (negative U), and there the charge 0 lies 0.01 eV higher and −1 lies 0.27 eV higher.", "Counting from the valence-band top, the study from r²SCAN+rVV10's energies, in the same gap, has (+2/0) at 0.67 eV; (0/−2) at 0.68 eV.", "At a charge of +1, with one unpaired electron and 82% of the atoms' spin on four Te, one Te atom nearby moves 2.2 Å, into the empty site, and then has 1 Si at 2.57 Å and 2 Te at 2.86 to 2.89 Å. At a charge of −2, one Si atom nearby moves 1.1 Å, to lie between two empty sites, and then has 6 Te at 2.77 Å. At a charge of +2, one Te atom nearby moves 2.1 Å, into the empty site, and then has 1 Si at 2.60 Å and 2 Te at 2.78 Å.", "That near the conduction-band bottom, and at so high a charge, (+1/−2) may not lie in the gap at all, given the error of the correction for the cell's size.", "At a charge of +1 and +2 it has in effect become Te on Si's site beside a vacancy of Te. No barrier to that change was calculated, so a plain vacancy may persist, with other levels. Only the nearest neighbours are listed, so longer bonds may be left out.", "The study in r²SCAN has these doubts, which the hybrid hasn't tested. Two or more of the vacancy's holes can bond the anions around it in many ways, and the search began from few of those. In our tests on cations' vacancies a wider one lowered some states by over 1 eV, and changed the stable charges of 25 of 38, mostly by adding a positive one low in the gap. So at the charges that hold that many holes the energy may be too high, and a stable charge or a level may be missing or wrong."]}, "run_times": {"this_property": ["Our DFT code, r²SCAN single point, 2 runs (10 atoms): 5 s (4×4×4 k-mesh) and 7 s (150 k-points) on 4 vCPUs (AMD EPYC).", "Our DFT code, r²SCAN single point with band energies (10 atoms, 81 k-points, bands at 66 k-points): 5 s on 16 vCPUs (AMD EPYC).", "Our DFT code, r²SCAN single point with band energies, 4 runs (10 atoms): from 6 s (4×4×4 k-mesh, bands at 4 k-points) to 8 s (81 k-points, bands at 33 k-points) on 4 vCPUs (AMD EPYC), summing to 29 s.", "Our DFT code, HSE06 single point with band energies (10 atoms, 4×4×4 k-mesh, bands at 3 k-points): 86 s on 16 vCPUs (AMD EPYC).", "Our DFT code, r²SCAN DFPT Γ-point phonons, permittivity and Born charges with their ground state (10 atoms, 81 k-points, 192-point k-mesh for the density and further k-points of its own for the field's response): 76 s on 16 vCPUs (AMD EPYC).", "pydefect, finite-size charge corrections, 22 runs: 2 to 3 s each on 4 vCPUs (AMD EPYC), summing to 64 s.", "Its runs, timed or not, include those on the perfect crystal, and the semilocal search for the defect's structures."]}}